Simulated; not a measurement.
{"film": "amorphous InGaZnO₄ of low density (5.53 g/cm³)", "defect": "one H in an oxygen vacancy", "method": "Plane-wave PAW DFT in VASP 6.6.1, with the potentials In_d, Ga_d_GW, Zn, O and H, at 450 eV, in a periodic amorphous cell of about 72 metal atoms, made self-consistent at the one k-point (¼, ¼, ¼). Each run begins with a rough one in PBEsol, which in a charged cell gives a BRMIX warning, as it starts from neutral atoms. Every run is a single point at a structure that r²SCAN relaxed in our DFT code, in a cell that a learned potential had quenched. A defect's structure is a minimum from a search about one site. It needn't be the lowest there, nor its charge the stable one. The cell has one defect for about 100 O, and a uniform background cancels any charge. Its O are matched to the perfect film's by the least movement, which also names any vacant site, and a distance from the defect is from the nearest of that site and its H. r²SCAN and LAK are meta-GGAs, and HSE06 is a screened hybrid. A shift is a core electron's binding energy, as XPS sees it, less its element's mean in the perfect cell. An initial-state shift has no hole, and is that of the depth of r²SCAN's 1s level, for the metals too. A shift with the hole comes from the cost in total energy of taking an electron from one atom's O 1s, In 3d, Ga 2p or Zn 2p shell and out of the cell, while the valence electrons relax, without spin, and the atoms and the other core electrons are held. That cost less the 1s level's depth is set against its mean over eight O, or two atoms of that metal, drawn at random from the perfect cell, and the difference is added to the initial-state shift. A defect's cell is aligned with the perfect one on the levels of the half of the atoms that lie furthest from the defect. The atoms described are any hydroxyl's O, the nearest metal to any H on metal and, where electrons are trapped, the nearby metal or pair of metals whose spheres gain most s electrons in r²SCAN. Beside an H, those must also match the metals that hold the electrons in our DFT code. If that leaves no O or no metal, the most changed one is added, which is that within 4 Å whose 1s level the defect moves most, up or down. In, Ga and Zn count as bonded to O within 2.65, 2.35 and 2.5 Å, and to H within 2.45, 2.2 and 2.25, and H to O within 1.3.", "film's_making": "The film is modelled by 8 cubic, periodic and stoichiometric cells of 168 atoms, with no surface and no hydrogen of their own. A learned potential cooled each from a melt, at 10 K/ps from 1,900 to 700 K, in a swollen box that it then released, which left it less dense, with wider voids. r²SCAN relaxed the cells to zero pressure, though a cube keeps a shear stress of about 1 GPa, and aged them: it put a vacancy (neutral, and +2) or a proton at each O, or a hydride beside each metal atom, relaxed, undid that and relaxed again, and kept any form that was over 0.04 eV lower with no O–O or metal–metal bond. A wider search can still find lower ones. A sputtered or ALD film isn't made so, and its structure may differ.", "known_errors": "An initial-state shift can have the wrong sign beside a defect: in our first 450 or so defects, r²SCAN's hole added 0.4 to 1.0 eV at a hydroxyl, and took 0.3 to 1.0 eV from a metal with trapped electrons, 0.2 ± 0.1 from a hydride's metal and 0.1 ± 0.2 from an O beside a vacancy. Beside a charged defect that was alone, with no free carriers, the shifts would be roughly 0.2 eV higher for each positive charge and lower for each negative one, which can be 100% of them, and that isn't added. The few drawn atoms leave the zero of the shifts with a hole unsure by about 0.04 eV, or 8% of a shift of 0.5 eV. In five defects' cells, a cutoff of 600 eV or four k-points moved r²SCAN's shifts by at most 0.01 eV, or 2% of their mean size. Between gases, such shifts were within about 5% of those of PySCF with all electrons, though each metal had only two or three gases. No larger cell was tried, and no second code has repeated a film.", "lab_check": "Against hydroxyls' measured O 1s shifts in eight crystalline hydroxides and oxyhydroxides, r²SCAN's were 14% (0.16 eV) off on average, mostly too small, which passes our bar of 25%. LAK's and HSE06's were 12% off. In amorphous InGaZnO₄, ZnGa₂O₄ and ZnAl₂O₄, seven separations of O 1s from a metal's line, less the same in that metal's own oxide, were 92% (0.23 eV) off in r²SCAN, which misses that bar, though the sources themselves scatter by 0.1 to 0.3 eV. The shifts of metal–metal bonds in GaSe and InSe had the right sign and were 33% too small, but are too few for a test. No shift at a vacancy or a hydride was checked.", "series": "XPS shifts: single H atoms in oxygen vacancies in amorphous InGaZnO₄ of low density (5.53 g/cm³)", "cell": {"name": "cell 7, site 152", "atoms_with_no_defect": "In24 Ga24 Zn24 O96", "side_Å": 13.14, "film's_density_g/cm³": 5.53}, "charge": "−1", "hydrogen_is": "H on metal", "metals_about_the_vacant_site_in_the_perfect_film": "InGaZn2", "atoms_within_4_Å_of_the_defect_or_described_below,_by_their_numbers_in_this_cell,_xyz_in_Å": "the vacant site: 0.26 1.33 -0.04; H 167: 0.00 0.00 0.00; Zn 50: 0.74 0.32 1.45; Ga 40: -0.55 0.42 -1.56; In 12: 1.10 3.48 -0.01; O 104: -0.45 1.84 2.17; Zn 55: -1.68 2.55 0.59; O 92: 1.15 -0.10 -2.16; O 80: -2.26 0.95 -0.53; O 86: -0.64 2.13 -2.52; O 75: 0.24 -1.30 2.50; O 142: 2.64 0.57 1.51; O 164: -1.68 -0.80 -2.39; O 107: 2.16 2.82 -1.89; Zn 53: -1.63 -1.96 2.12; In 13: 1.68 -2.09 -2.02; O 85: 2.53 -2.22 -0.13; Ga 42: 0.70 3.38 -2.89; O 98: -2.28 3.79 -0.80; O 165: -2.86 -0.57 2.16; Zn 66: 0.36 3.44 2.97; O 145: 3.09 3.67 0.66; Zn 51: 3.64 -0.82 0.68; Ga 46: -3.31 0.08 -1.96; Ga 28: -3.76 0.40 0.81; Zn 69: 2.20 0.94 -3.36; Ga 47: -2.29 3.05 -2.47; O 110: -2.17 -3.21 0.64; In 11: -2.05 0.98 3.27", "about_this_form": ["In r²SCAN this form's highest filled level lies over the conduction edge or within 0.3 eV of it, so in a larger cell the band may take its electrons.", "Its H is bonded as at charge +1, and metals nearby trap the two further electrons. Except in Ga-rich films with no In, such forms nearly always lie over their site's form at +1 in HSE06, even with the Fermi level at the conduction edge."], "atoms": [{"line": "O 1s of atom 92", "is": "the most changed O within 4 Å", "neighbours_(and_how_many_O_each_metal_has)": "Ga at 1.88 Å (4 O), Zn at 1.91 Å (5 O), In at 2.06 Å (5 O)", "from_the_defect_Å": 2.45, "in_the_perfect_film": "Ga at 1.95 Å (5 O), Zn at 2.03 Å (5 O), In at 2.12 Å (5 O), In at 2.37 Å (6 O)", "moved_from_there_Å": 0.25, "initial-state_shift_in_r²SCAN_eV": -0.55, "of_which_the_change_from_the_perfect_film_eV": -0.72, "shift_with_the_hole_eV": {"r²SCAN": -0.47, "LAK": -0.49, "HSE06": -0.5}}, {"line": "Zn 2p of atom 50", "is": "the nearest metal to an H on metal", "neighbours": "O at 1.92, 1.99 and 2.06 Å; H at 1.66 Å; nearest metal Zn at 3.21 Å", "from_the_defect_Å": 1.66, "in_the_perfect_film": "O at 1.94, 1.98, 1.98 and 2.02 Å; nearest metal In at 2.97 Å", "moved_from_there_Å": 0.33, "initial-state_shift_in_r²SCAN_eV": 0.3, "of_which_the_change_from_the_perfect_film_eV": 0.13, "shift_with_the_hole_eV": {"r²SCAN": -0.1, "LAK": -0.12, "HSE06": -0.13}}, {"line": "In 3d of atom 12", "is": "a metal with a share of the trapped electrons", "neighbours": "O at 2.11 and 2.26 Å; nearest metal Ga at 2.91 Å", "from_the_defect_Å": 2.31, "in_the_perfect_film": "O at 2.05, 2.11, 2.16, 2.20, 2.23 and 2.37 Å; nearest metal Zn at 2.97 Å", "moved_from_there_Å": 2.3, "s_electrons_gained_in_r²SCAN": 0.36, "initial-state_shift_in_r²SCAN_eV": 0.14, "of_which_the_change_from_the_perfect_film_eV": 0.23, "shift_with_the_hole_eV": {"r²SCAN": -0.49, "LAK": -0.48, "HSE06": -0.55}}], "other_atoms_within_4_Å": {"columns": "the atom (and its neighbours), its distance from the defect in Å, its initial-state shift in r²SCAN, and the change in that from the perfect film, in eV", "rows": ["Ga 40 (4 O and 1 H, was 5 O) 1.71 -0.03 -0.11", "O 104 (InZn3) 2.37 0.28 0.24", "Zn 55 (4 O, was 5 O) 2.38 -0.01 0.23", "O 80 (Ga3Zn) 2.51 -0.71 -0.07", "O 86 (Ga3) 2.76 0.16 -0.04", "O 75 (InZn3) 2.82 0.14 -0.22", "O 142 (InZn2, was In2Zn2) 2.94 -0.29 -0.51", "O 164 (Ga2Zn) 3.03 -0.55 -0.37", "O 107 (In2GaZn) 3.04 -0.22 -0.40", "Zn 53 (4 O) 3.32 -0.04 -0.06", "In 13 (5 O) 3.35 -0.38 -0.28", "O 85 (In2Zn) 3.37 -0.29 -0.12", "Ga 42 (4 O) 3.54 -0.14 0.08", "O 98 (InGaZn) 3.62 -0.29 -0.08", "O 165 (InGaZn) 3.63 -0.36 -0.12", "Zn 66 (4 O) 3.67 0.17 0.29", "O 145 (In3) 3.74 -0.32 -0.21", "Zn 51 (4 O) 3.79 -0.03 -0.01", "Ga 46 (5 O) 3.85 -0.19 -0.09", "Ga 28 (5 O) 3.87 -0.38 0.09", "Zn 69 (5 O) 3.87 0.10 -0.28", "Ga 47 (4 O) 3.93 0.02 -0.11", "O 110 (InGaZn) 3.93 0.35 -0.07", "In 11 (5 O) 3.98 -0.32 0.07"]}, "initial-state_shifts_in_r²SCAN_of_the_cell's_95_O": {"mean_change_from_the_perfect_film_of_the_13_within_4_Å_eV": -0.21, "greatest_eV": {"here": 0.61, "at_the_same_sites_in_the_perfect_film": 0.65}, "number_over_+0.8_eV": {"here": 0, "at_the_same_sites_in_the_perfect_film": 0}}, "rough_addition_to_the_shifts_beside_the_defect_if_it_were_alone,_with_no_background_or_free_carriers,_as_a_point_charge_in_the_film's_calculated_static_permittivity_eV": -0.23, "mean_seconds_for_one_hole_on_16_vCPUs,_with_the_last_two_starting_from_r²SCAN's_orbitals": {"the start in PBEsol": 307, "r²SCAN": 569, "LAK": 648, "HSE06": 3185}, "run_times": ["r²SCAN ground state, with core levels and field gradients, in VASP, 2 runs (168 atoms): 550 to 681 s each on 16 vCPUs (AMD EPYC, Intel Xeon).", "single points with a core hole in r²SCAN, then LAK, then HSE06, in VASP, 3 runs (168 atoms): 3,818 to 5,788 s each on 16 vCPUs (AMD EPYC).", "LAK ground state, with core levels and field gradients, in VASP (168 atoms): 819 s on 16 vCPUs (Intel Xeon).", "HSE06 ground state, with core levels and field gradients, in VASP (168 atoms): 3,740 s on 16 vCPUs (AMD EPYC)."]}